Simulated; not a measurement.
{"formula": "GdRh2", "space_group": "Fd-3m", "property": "relaxed structure and ground state", "method": {"name": "r²SCAN", "program": "VASP 6.6.1", "in_general": "The crystal is relaxed with density functional theory in VASP, a plane-wave PAW code, using r²SCAN, a meta-GGA functional, with spin. DFT starts from a learned potential's guess (PET-MAD or PET-OMat) where that lies near the starting structure, and from the starting structure too where the guess goes far. A few collinear magnetic orders are tried wherever a moment survives, and the relaxation keeps the starting symmetry unless such an order lowers it. All this is at 0 K, for perfectly ordered crystals, without zero-point energy, spin–orbit coupling, a Hubbard U or long-range dispersion forces. VASP gives the energies, forces and stresses, and our own optimiser moves the atoms and the cell, with the stress corrected for the finite cutoff."}, "values": {"volume_Å3_per_atom": 17.74, "density_g_per_cm3": 11.33, "formation_energy_eV_per_atom": -0.738, "cohesive_energy_eV_per_atom": 5.69, "band_gap_eV": 0.0, "magnetic_order": "ferromagnetic", "net_spin_moment_μB_per_formula_unit": 7.0, "largest_atomic_spin_moment_μB": 7.12}, "structure": {"origin_choice": 2, "cell": {"a": 7.523}, "sites": [["Gd", "8a", 0.125, 0.125, 0.125], ["Rh", "16d", 0.5, 0.5, 0.5]], "relaxed_in": "r²SCAN", "starting_structure": "a calculated one from the Materials Project", "before_relaxation": {"space_group": "Fd-3m", "origin_choice": 2, "cell": {"a": 7.531}, "sites": [["Gd", "8a", 0.125, 0.125, 0.125], ["Rh", "16d", 0.5, 0.5, 0.5]]}}, "notes_on_the_results": {"notes": ["Relaxed GdRh₂: space group Fd-3m, 6 atoms in the primitive cell, 17.74 Å³ per atom, 11.33 g/cm³", "Neighbours: Gd has 12 Rh at 3.12 Å and 4 Gd at 3.26 Å. Rh has 6 Rh at 2.66 Å and 6 Gd at 3.12 Å [icosahedron].", "Formation energy: −0.738 eV per atom, from ferromagnetic hcp Gd (space group P6_3/mmc) and fcc Rh (space group Fm-3m).", "Cohesive energy: 5.69 eV per atom, from free atoms. The elements' own are Gd 4.02, Rh 5.42. These all leave out spin–orbit coupling, which usually lowers a free atom's energy more than a bound one's, and so would probably lower the crystal's cohesive energy.", "Magnetism: ferromagnetic, with a net moment of 7.00 μB per formula unit (μ₀M = 1.532 T). The moments within atomic spheres, whose radii are about 0.4 of each atom's shortest bond and so grow with it, are Gd 7.12, Rh −0.15 μB.", "This is the lowest state found from six collinear starts. On the structure relaxed from parallel spins, rougher runs with fewer k-points give the states these energies in meV per Gd, by the share of Gd–Gd pairs that are opposed: parallel, 0; 1/4 at 3.26 Å and 7/12 at 6.24 Å, +16.5; 3/4 at 3.26 Å and 1/4 at 6.24 Å, +16.7; 1/4 at 3.26 Å and 3/4 at 6.24 Å, +18.0; all at 3.26 Å and all at 6.24 Å, +24. With the full k-points, and relaxed only where that promised a gain, the best other state lies 14.7 meV per Gd higher. The list leaves out further states, from +18.9 up.", "Band gap (r²SCAN): none, so it is a metal. The density of states at the Fermi level, averaged over about 0.1 eV, is 0.47 per eV per atom. Its spin polarisation is 3%, in favour of the majority spin."]}, "run_times": {"this_calculation": ["VASP, r²SCAN single point, 8 runs (spin-polarised): from 2.8 min (6 atoms, 4×4×4 k-mesh, light settings) to 37 min (12 atoms, 108 k-points, light settings) on 4 vCPUs (AMD EPYC), summing to 2.0 h.", "VASP, r²SCAN single point, 3 runs (spin-polarised): from 5.8 min (12 atoms, 108 k-points, light settings) to 36 min (24 atoms, 108 k-points, light settings) on 16 vCPUs, summing to 56 min.", "The learned potential PET-OMat, finite-difference Hessian to precondition DFT's relaxation (6 atoms): 12 s on 4 vCPUs (AMD EPYC).", "VASP, r²SCAN relaxation (6 atoms, 6×6×6 k-mesh, spin-polarised, 2 steps): 2.4 min on 16 vCPUs (Intel Xeon).", "VASP, r²SCAN single point with band energies (6 atoms, 8×8×8 k-mesh, bands at 45 k-points, spin-polarised): 3.7 min on 16 vCPUs (AMD EPYC).", "Together these used 24 vCPU-hours."]}}